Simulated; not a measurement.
{"case": "H as an interstitial at the interface of Au(001) on InP(001)", "method": "The results below are calculated by density functional theory, and not measured. Each follows the name of its functional. The learned potential PET-MAD relaxed 139 starting structures. From its lowest, the roomiest holes and displacements of the best, r²SCAN in our DFT code (PAW, 500 eV, Gaussian smearing of 0.1 eV) relaxed 29 to 0.02 eV/Å on a shifted 3×3 k-mesh, and gave the listed sites' values on 5×5. The slab has a dipole correction. Its two ends are held, at the distance that PET-MAD's relaxation or else the clean cell gave, unless r²SCAN's stress across it was over 0.3 GPa and so reset that. HSE06, also in our DFT code, ran on the whole cell at r²SCAN's structures. Its value is its difference from r²SCAN on 2×2, added to r²SCAN's. Taking that on 2×2 with another shift instead moves the energies and shifts that are given by up to 0.04 eV. For 3 of HSE06's sites our DFT code warned that a state with a gap or unpaired electrons might lie lower, which wasn't pursued. Band edges are the bulk crystal's in the same functional, placed in the cell by the potential at its atoms. A site has spin only where a moment is given. Nothing has spin–orbit coupling.", "check_against_measurements": "Too few measurements were found to check this method on compounds: r²SCAN missed 5 measured shifts of the barrier, all but one by hydrogen at an unknown density, by 0.06 eV (root mean square), against 0.14 eV for guessing no change. At contacts on Si and Ge the same method failed its checks of both segregation energies and shifts. No measurement tested a segregation or partition energy at a contact on a compound, which site is lowest, the barriers themselves, or any value in HSE06 or at the lower density.", "numerical_checks": "In 24 cases at contacts, r²SCAN single points in VASP came within 0.08 eV of our DFT code's for one segregation energy each and any shift, and a finer k-mesh moved those by up to 0.04 eV. A longer search found no lower site for that energy but for a form of Se in Si that only a dense sheet can take. A slab thinner by a fifth moved four dopants' energies at one contact by up to 0.07 eV from the semiconductor's interior and 0.13 eV from the metal's.", "limits": "This is one ordered interface at 0 K, with one dopant atom in each cell. It has no steps, dislocations, vacancies, clusters or second phases, which can dominate a real sample, and nothing tests whether so much of the dopant would dissolve.", "interface": "Calculated figures here are r²SCAN's, unless another method is named. Au (fcc, space group Fm-3m, with a = 4.12 Å before straining) is laid with its (001) face on InP(001), and its [1 0 0] direction along the semiconductor's [1 1 0]. The semiconductor has r²SCAN's own lattice, and the contact is strained to fit it, by +1.3% both along that direction and across it. This orientation was picked because it fits a small cell, and needn't be the one in which a real film grows. The InP ends in a plane of 4 In. The next plane has 8 Au, and the one over it 8 Au. The bonds from the semiconductor to the contact, up to 1.2 times the sum of the covalent radii, are 16 In–Au of 2.78 to 2.93 Å. The slab has 28 Å of the semiconductor under 14 Å of the contact. The contact's far face is held on the strained crystal's sites, and is bare. Hydrogen closes 6 of the 8 bonds of the semiconductor's far face, and lone pairs fill the rest. The learned potential PET-MAD searched over where each crystal ends and how the two lie, with single atoms of Au added or removed, and r²SCAN relaxed 10 of its lowest structures. The lowest of those was taken, with chemical potentials in the middle of their range. Short anneals with that potential then found no lower arrangement of the same atoms. The search may have missed a lower structure, and kept only abrupt ones, so any mixing or further reaction of the two crystals is left out. The structure wasn't compared with a measured one.", "definitions": "The segregation energy is that of the cell with H on the lowest site found at the interface, less that with it on the lowest found in one side's interior, both as an interstitial. It is negative where the dopant prefers the interface, which reaches from about 3.2 Å under the boundary to 4.1 Å over it. The boundary is the height at which InP, below, meets Au. The energies in sites count from that lowest site at the interface. Every cell is neutral and has one dopant, so in an interior too the dopants form a sheet. Its carriers can pass to the other side, 1 to 2 nm away, so that reference isn't a bulk crystal's at a set Fermi level. The shift is the doped cell's barrier for electrons less the clean cell's, from the electrostatic potential at the deep atoms of each side, so that it includes any band bending in the first 1 to 2 nm. The barrier for holes changes by as much the other way. A barrier lies between the Fermi level and a band edge of bulk InP, and is negative where the Fermi level is in that band. H was also tried in place of Au, with DFT only where the potential put that near the lowest. Sites that replace different atoms are compared at the chemical potentials that the crystals InP and Au set. It wasn't tried in place of P or In, where it may lie lower.", "warnings": ["HSE06 had a coarse k-mesh here, on which other contacts' shifts were up to about 0.1 eV off.", "There is no value at a lower density, so how far the results are from a lone dopant's is untested."], "dopant_density_in_1e14_per_cm2": 1.43, "segregation_energy_eV": {"from the interior of InP": {"r2SCAN": -1.39, "HSE06": -1.51}, "from the interior of Au": {"r2SCAN": -0.62, "HSE06": -0.65}}, "electron_barrier_shift_eV": {"r2SCAN": -0.06, "HSE06": -0.06}, "lowest_site_at_the_interface": {"relaxed_in": "r2SCAN", "place": "the interface", "sort": "as an interstitial", "height_over_the_boundary_A": -0.8, "neighbours": "1 Au at 1.72 Å"}, "partition_energy_eV": {"inside Au less inside InP": {"r2SCAN": -0.77, "HSE06": -0.87}}, "barriers_eV": {"r2SCAN": {"clean": {"for electrons": 0.35, "for holes": 0.68}, "doped": {"for electrons": 0.29, "for holes": 0.74}}, "HSE06": {"clean": {"for electrons": 0.46, "for holes": 0.89}, "doped": {"for electrons": 0.4, "for holes": 0.95}}}, "sites": [{"relaxed_in": "r2SCAN", "place": "the interior of InP", "sort": "as an interstitial", "height_over_the_boundary_A": -15.4, "neighbours": "1 P at 1.46 Å", "moment_muB": {"r2SCAN": 0.9}, "counts_as_the_interface": false, "energy_eV": {"r2SCAN": 1.39}, "raises_the_upper_ends_levels_against_the_lowers_by_eV": {"r2SCAN": 0.38}}, {"relaxed_in": "r2SCAN", "place": "the interior of InP", "sort": "as an interstitial", "height_over_the_boundary_A": -15.4, "neighbours": "1 P at 1.46 Å", "moment_muB": {"r2SCAN": 0.9}, "counts_as_the_interface": false, "energy_eV": {"r2SCAN": 1.39, "HSE06": 1.51}, "raises_the_upper_ends_levels_against_the_lowers_by_eV": {"r2SCAN": 0.38}}, {"relaxed_in": "r2SCAN", "place": "the interface", "sort": "as an interstitial", "height_over_the_boundary_A": -3.7, "neighbours": "1 P at 1.42 Å", "counts_as_the_interface": true, "energy_eV": {"r2SCAN": 0.51}, "electron_barrier_shift_eV": {"r2SCAN": -0.13}}, {"relaxed_in": "r2SCAN", "place": "the interface", "sort": "as an interstitial", "height_over_the_boundary_A": -2.2, "neighbours": "1 P at 1.42 Å", "counts_as_the_interface": true, "energy_eV": {"r2SCAN": 0.33}, "electron_barrier_shift_eV": {"r2SCAN": -0.15}}, {"relaxed_in": "r2SCAN", "place": "the interface", "sort": "as an interstitial", "height_over_the_boundary_A": -0.8, "neighbours": "1 Au at 1.72 Å", "counts_as_the_interface": true, "energy_eV": {"r2SCAN": 0.0, "HSE06": 0.0}, "electron_barrier_shift_eV": {"r2SCAN": -0.06, "HSE06": -0.06}}, {"relaxed_in": "r2SCAN", "place": "the interface", "sort": "as an interstitial", "height_over_the_boundary_A": 0.2, "neighbours": "2 Au at 1.73 to 1.82 Å", "counts_as_the_interface": true, "energy_eV": {"r2SCAN": 0.26}, "electron_barrier_shift_eV": {"r2SCAN": -0.02}}, {"relaxed_in": "r2SCAN", "place": "the interior of Au", "sort": "in place of Au", "height_over_the_boundary_A": 6.1, "neighbours": "3 Au at 1.83 to 1.85 Å", "replaces_atom": 116, "moved_off_that_site_A": 1.7, "counts_as_the_interface": false, "energy_eV": {"r2SCAN": 0.7}}, {"relaxed_in": "r2SCAN", "place": "the interior of Au", "sort": "as an interstitial", "height_over_the_boundary_A": 8.1, "neighbours": "4 Au at 1.89 to 1.91 Å", "counts_as_the_interface": false, "energy_eV": {"r2SCAN": 0.62, "HSE06": 0.65}}], "change_in_an_electrons_potential_energy": {"about": "In r²SCAN, with the dopant on that lowest site: the median over the other atoms in slices of 4 Å, against the deep atoms of InP.", "height_over_the_boundary_A": [-29, -26, -22, -18, -14, -10, -6, -2, 2, 6, 10, 14], "eV": [0.0, 0.0, 0.0, 0.0, 0.0, 0.0, 0.0, 0.0, 0.05, 0.06, 0.06, 0.06]}, "structures": {"about": "Cartesian positions in Å, both relaxed in r²SCAN. The doped one has the lowest site at the interface, and began from PET-MAD's relaxed structure. Atoms count from 1.", "cell": [[8.3535, 0.0, 0.0], [0.0, 8.3535, 0.0], [0.0, 0.0, 58.1638]], "boundary_z": 36.5, "held_atoms": [1, 2, 8, 9, 15, 16, 22, 23, 29, 30, 31, 32, 33, 34, 114, 115, 119, 120, 124, 125, 129, 130, 134, 135, 139, 140, 144, 145, 149, 150], "clean": ["P 4.171 6.384 7.728", "In 6.073 2.080 9.005", "P 6.258 4.172 10.475", "In 8.348 0.027 11.955", "P 8.349 2.090 13.452", "In 2.071 6.266 14.910", "P 2.084 0.001 16.388", "P 4.171 1.966 7.344", "In 6.446 6.257 9.005", "P 6.262 8.349 10.475", "In 8.348 4.154 11.955", "P 8.349 6.267 13.412", "In 2.096 2.089 14.910", "P 2.084 4.177 16.387", "P 8.348 6.140 7.344", "In 2.270 2.080 9.005", "P 2.085 4.172 10.475", "In 4.172 8.331 11.954", "P 4.172 2.090 13.412", "In 6.273 6.266 14.910", "P 6.261 0.001 16.388", "P 8.348 2.206 7.728", "In 1.896 6.257 9.005", "P 2.082 8.349 10.475", "In 4.172 4.204 11.955", "P 4.172 6.267 13.452", "In 6.248 2.089 14.910", "P 6.261 4.177 16.388", "H 4.171 7.615 7.033", "H 4.171 5.523 6.611", "H 4.171 3.371 7.124", "H 8.348 7.545 7.121", "H 8.348 3.435 7.030", "H 8.348 1.341 6.614", "In 4.173 4.180 17.865", "P 4.173 6.265 19.346", "In 6.260 2.088 20.821", "P 6.262 4.176 22.299", "In 8.350 -0.001 23.777", "P 8.350 2.087 25.255", "In 2.085 6.263 26.733", "P 2.086 -0.002 28.211", "In 4.174 4.174 29.689", "In 4.173 8.350 17.865", "P 4.173 2.088 19.341", "In 6.263 6.264 20.821", "P 6.262 -0.001 22.299", "In 8.350 4.175 23.777", "P 8.350 6.264 25.255", "In 2.086 2.086 26.733", "P 2.086 4.175 28.211", "In 4.174 -0.003 29.689", "In 8.349 4.174 17.865", "P 8.350 6.265 19.341", "In 2.086 2.088 20.821", "P 2.085 4.176 22.299", "In 4.173 -0.002 23.777", "P 4.174 2.087 25.255", "In 6.262 6.263 26.733", "P 6.262 -0.002 28.211", "In 8.351 4.174 29.689", "In 8.349 0.003 17.865", "P 8.350 2.088 19.346", "In 2.083 6.264 20.821", "P 2.085 -0.001 22.299", "In 4.173 4.176 23.777", "P 4.174 6.264 25.255", "In 6.262 2.086 26.733", "P 6.262 4.175 28.211", "In 8.351 -0.003 29.689", "P 8.351 6.262 31.167", "In 2.086 2.085 32.646", "P 2.086 4.173 34.131", "In 4.175 8.349 35.672", "P 4.174 6.262 31.167", "In 6.263 2.085 32.646", "P 6.263 4.174 34.131", "In 8.351 8.350 35.672", "Au 2.087 8.349 37.694", "Au -0.001 8.348 39.647", "Au 6.264 8.348 41.641", "Au -0.001 2.084 37.509", "Au 6.264 2.083 39.666", "Au 4.176 2.083 41.650", "Au 6.264 8.349 37.694", "Au 4.176 8.348 39.647", "Au 2.088 8.348 41.641", "Au 4.175 2.084 37.509", "Au 2.087 2.083 39.666", "Au -0.001 2.083 41.650", "P 8.351 2.086 31.167", "In 2.086 6.262 32.646", "P 2.086 8.350 34.131", "In 4.175 4.173 35.672", "P 4.174 2.086 31.167", "In 6.263 6.262 32.646", "P 6.263 8.350 34.131", "In 8.352 4.173 35.672", "Au 2.087 4.172 37.694", "Au -0.001 4.172 39.647", "Au 6.264 4.171 41.641", "Au -0.001 6.261 37.509", "Au 6.264 6.260 39.666", "Au 4.176 6.259 41.650", "Au 6.264 4.172 37.694", "Au 4.176 4.172 39.647", "Au 2.088 4.171 41.641", "Au 4.175 6.261 37.509", "Au 2.087 6.260 39.666", "Au -0.001 6.259 41.650", "Au 2.088 2.082 43.654", "Au 0.000 2.081 45.658", "Au 6.265 2.080 47.652", "Au 4.174 2.080 49.652", "Au 2.064 2.080 51.664", "Au 0.000 8.347 43.646", "Au 6.265 8.346 45.652", "Au 4.177 8.346 47.648", "Au 2.086 8.345 49.652", "Au 8.330 8.345 51.664", "Au 2.088 6.259 43.654", "Au 0.000 6.258 45.658", "Au 6.265 6.257 47.652", "Au 4.174 6.256 49.652", "Au 2.064 6.256 51.664", "Au 0.000 4.170 43.646", "Au 6.265 4.170 45.652", "Au 4.177 4.169 47.648", "Au 2.086 4.168 49.652", "Au 8.330 4.168 51.664", "Au 6.265 2.082 43.654", "Au 4.177 2.081 45.658", "Au 2.088 2.080 47.652", "Au 8.351 2.080 49.652", "Au 6.241 2.080 51.664", "Au 4.176 8.347 43.646", "Au 2.089 8.346 45.652", "Au 0.000 8.346 47.648", "Au 6.262 8.345 49.652", "Au 4.153 8.345 51.664", "Au 6.265 6.259 43.654", "Au 4.177 6.258 45.658", "Au 2.088 6.257 47.652", "Au 8.351 6.256 49.652", "Au 6.241 6.256 51.664", "Au 4.176 4.170 43.646", "Au 2.089 4.170 45.652", "Au 0.000 4.169 47.648", "Au 6.262 4.168 49.652", "Au 4.153 4.168 51.664"], "doped": ["P 4.171 6.384 7.733", "In 6.073 2.080 9.011", "P 6.258 4.173 10.478", "In 8.348 0.027 11.957", "P 8.348 2.090 13.452", "In 2.071 6.266 14.908", "P 2.083 0.001 16.384", "P 4.171 1.966 7.349", "In 6.446 6.257 9.010", "P 6.261 8.349 10.479", "In 8.348 4.155 11.956", "P 8.348 6.267 13.412", "In 2.096 2.089 14.907", "P 2.084 4.177 16.384", "P 8.348 6.140 7.349", "In 2.270 2.080 9.011", "P 2.084 4.173 10.478", "In 4.171 8.331 11.956", "P 4.171 2.090 13.412", "In 6.272 6.266 14.908", "P 6.260 0.001 16.384", "P 8.348 2.206 7.734", "In 1.896 6.257 9.010", "P 2.081 8.349 10.479", "In 4.171 4.204 11.957", "P 4.171 6.267 13.452", "In 6.247 2.089 14.907", "P 6.260 4.177 16.384", "H 4.171 7.615 7.038", "H 4.171 5.523 6.616", "H 4.171 3.371 7.129", "H 8.348 7.545 7.126", "H 8.348 3.435 7.035", "H 8.348 1.341 6.619", "In 4.172 4.180 17.860", "P 4.172 6.265 19.339", "In 6.259 2.088 20.812", "P 6.261 4.177 22.288", "In 8.349 -0.001 23.765", "P 8.349 2.087 25.242", "In 2.083 6.264 26.718", "P 2.087 0.000 28.193", "In 4.172 4.175 29.674", "In 4.172 8.351 17.860", "P 4.172 2.089 19.334", "In 6.262 6.265 20.811", "P 6.261 -0.001 22.288", "In 8.349 4.175 23.765", "P 8.349 6.264 25.242", "In 2.087 2.086 26.714", "P 2.086 4.173 28.192", "In 4.173 -0.003 29.674", "In 8.349 4.173 17.859", "P 8.349 6.265 19.332", "In 2.085 2.088 20.812", "P 2.083 4.177 22.288", "In 4.172 -0.003 23.763", "P 4.172 2.087 25.236", "In 6.260 6.264 26.718", "P 6.258 0.000 28.192", "In 8.349 4.165 29.664", "In 8.348 0.004 17.859", "P 8.349 2.089 19.339", "In 2.082 6.265 20.811", "P 2.083 -0.001 22.288", "In 4.172 4.178 23.763", "P 4.172 6.264 25.242", "In 6.258 2.087 26.714", "P 6.258 4.173 28.193", "In 8.349 0.007 29.664", "P 8.348 6.263 31.123", "In 2.088 2.085 32.633", "P 2.068 4.184 34.103", "In 4.172 8.261 35.615", "P 4.172 6.263 31.152", "In 6.257 2.086 32.631", "P 6.274 4.183 34.103", "In 8.349 8.368 35.662", "Au 2.057 8.284 37.681", "Au -0.003 8.355 39.666", "Au 6.252 8.371 41.636", "Au -0.001 2.085 37.511", "Au 6.240 2.083 39.597", "Au 4.174 2.082 41.638", "Au 6.292 8.283 37.678", "Au 4.176 8.370 39.587", "Au 2.098 8.372 41.635", "Au 4.175 2.083 37.494", "Au 2.110 2.083 39.595", "Au -0.001 2.082 41.622", "P 8.350 2.086 31.153", "In 2.066 6.262 32.611", "P 2.069 8.339 34.104", "In 4.171 4.261 35.615", "P 4.172 2.086 31.151", "In 6.277 6.262 32.611", "P 6.275 8.341 34.102", "In 8.348 4.156 35.663", "Au 2.056 4.238 37.682", "Au -0.003 4.165 39.667", "Au 6.252 4.147 41.636", "Au -0.001 6.261 37.502", "Au 6.270 6.260 39.703", "Au 4.174 6.259 41.615", "Au 6.291 4.239 37.680", "Au 4.175 4.149 39.587", "Au 2.098 4.147 41.635", "Au 4.173 6.260 37.507", "Au 2.077 6.260 39.703", "Au -0.002 6.259 41.670", "Au 2.081 2.082 43.647", "Au 0.000 2.081 45.657", "Au 6.262 2.080 47.651", "Au 4.174 2.080 49.652", "Au 2.064 2.080 51.664", "Au -0.001 8.349 43.647", "Au 6.260 8.350 45.651", "Au 4.176 8.347 47.650", "Au 2.086 8.345 49.652", "Au 8.330 8.345 51.664", "Au 2.090 6.258 43.646", "Au -0.001 6.258 45.658", "Au 6.263 6.257 47.650", "Au 4.174 6.257 49.652", "Au 2.064 6.257 51.664", "Au -0.001 4.167 43.647", "Au 6.259 4.166 45.651", "Au 4.176 4.168 47.651", "Au 2.086 4.168 49.652", "Au 8.330 4.168 51.664", "Au 6.270 2.082 43.647", "Au 4.176 2.081 45.637", "Au 2.091 2.080 47.651", "Au 8.351 2.080 49.652", "Au 6.241 2.080 51.664", "Au 4.176 8.334 43.632", "Au 2.093 8.350 45.650", "Au 0.000 8.348 47.647", "Au 6.262 8.345 49.652", "Au 4.153 8.345 51.664", "Au 6.260 6.258 43.647", "Au 4.176 6.258 45.653", "Au 2.090 6.257 47.650", "Au 8.351 6.257 49.652", "Au 6.241 6.257 51.664", "Au 4.176 4.182 43.632", "Au 2.093 4.166 45.650", "Au 0.000 4.166 47.647", "Au 6.262 4.168 49.652", "Au 4.153 4.168 51.664", "H 4.164 10.439 35.770"]}, "run_times": ["r²SCAN relaxation in our DFT code, 32 runs (150 to 151 atoms): 248 to 1,102 s each on 16 vCPUs (AMD EPYC).", "search of the dopant's sites with the learned potential PET-MAD (150 atoms): 331 s on 16 vCPUs (Intel Xeon).", "r²SCAN single point in our DFT code, 17 runs (1 to 151 atoms): 11 to 872 s each on 16 vCPUs (AMD EPYC).", "r²SCAN relaxation in our DFT code, 3 runs (151 atoms): 712 to 1,261 s each on 32 vCPUs (AMD EPYC).", "r²SCAN single point in our DFT code, 3 runs (151 atoms): 364 to 1,004 s each on 32 vCPUs (AMD EPYC).", "run in our DFT code that needed a larger machine (151 atoms): 789 s on 32 vCPUs (AMD EPYC).", "r²SCAN single point in our DFT code (151 atoms): 705 s on 60 vCPUs (Intel Xeon).", "HSE06 single point in our DFT code, 6 runs (150 to 151 atoms): 238 to 302 s each on 32 vCPUs (AMD EPYC).", "run in our DFT code that needed a larger machine, 2 runs (151 atoms): 592 to 657 s each on 60 vCPUs (Intel Xeon).", "HSE06 single point in our DFT code, 3 runs (150 to 151 atoms): 855 to 1,211 s each on 60 vCPUs (Intel Xeon).", "r²SCAN band edges of a bulk crystal in our DFT code, 2 runs (2 atoms): 6 to 7 s each on 16 vCPUs (AMD EPYC).", "HSE06 band edges of a bulk crystal in our DFT code (2 atoms): 11 s on 16 vCPUs (AMD EPYC)."]}